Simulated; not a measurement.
{"formula": "Li4ZnBr6", "space_group": "Cc", "property": "refractive index and optical absorption", "method": {"name": "r²SCAN+rVV10 by independent particles, moved to HSE06's gap, without excitons, local fields, phonons or spin–orbit coupling", "program": "dft", "known_error": "In our tests on 54 crystals with direct gaps over 1.2 eV, it missed the refractive index measured below the gap by 3% on average, while Abbe numbers were about a quarter too high, and absorption near the edge was often only half the measured."}, "notes": ["The onsets rest on HSE06's gap, which is too narrow in such halides, and leave out excitons, which lower a real edge and so take back part of that error. In our tests on five, that gap lay from 1.5 eV under the measured edge of absorption to 0.3 above it.", "The remaining notes are on the crystal's structure and ground state.", "The gap of a halide in r²SCAN+rVV10 is typically 25 to 35% too narrow, by our tests."], "caution": "Some of these results are doubtful; see the notes after them.", "values": {"refractive_index_at_long_wavelengths": 1.75, "electronic_permittivity": 3.06, "refractive_index_at_589_nm": 1.78, "refractive_index_at_589_nm_by_polarisation": {"at 12° from a": 1.77, "along b": 1.78, "at 29° from c": 1.79}, "birefringence_at_long_wavelengths": 0.016, "birefringence_at_589_nm": 0.018, "abbe_number": 35, "onset_of_direct_absorption_at_1_per_μm_eV": 5.44, "onset_above_band_gap_eV": 0.02, "onset_of_direct_absorption_at_10_per_μm_eV": 5.98, "direct_absorption_at_589_nm_per_μm": 0, "efficiency_of_an_ideal_solar_cell_0.5_μm_thick_by_direct_absorption_percent": 0.0}, "structure": {"cell": {"a": 12.339, "b": 7.409, "c": 12.93, "beta": 107.5}, "sites": [["Li", "4a", 0, 0.0417, 0], ["Li", "4a", 0.1584, 0.2601, 0.3214], ["Li", "4a", 0.3186, 0.3318, 0.6677], ["Li", "4a", 0.3452, 0.1185, 0.965], ["Zn", "4a", 0.0849, 0.2272, 0.7388], ["Br", "4a", 0.1964, 0.0069, 0.1896], ["Br", "4a", 0.1352, 0.2432, 0.9292], ["Br", "4a", 0.137, 0.5045, 0.6724], ["Br", "4a", 0.335, 0.2228, 0.4831], ["Br", "4a", 0.3969, 0.3397, 0.1303], ["Br", "4a", 0.4641, 0.2803, 0.8574]], "relaxed_in": "r²SCAN+rVV10", "starting_structure": "a calculated one from the Alexandria database"}, "ground_state": {"method": "r²SCAN+rVV10", "program": "dft", "energy_above_hull_meV_per_atom": 43, "magnetic_order": "none"}, "notes_on_the_results": {"notes": ["Every transition is moved up by 0.67 eV, which makes the least direct gap 5.42 eV, as in HSE06. That is also its band gap.", "The transition across r²SCAN+rVV10's least direct gap, at Γ, is allowed: its Kane energy 2|p|²/m is 5.78 eV, as a mean over polarisations. That is summed over the 2 transitions within about 0.03 eV of the lowest. Another strong transition lies only 0.12 eV higher, and isn't counted.", "Some polarisation reaches 1 per μm at 5.43 eV, and at 5.53 eV all of them do, a spread of 0.11 eV. The first polarisation lies at 33° from a and the last at 51° from c, 90° apart.", "Up to 12 eV, the mean ε₂, smoothed by 0.1 eV, has peaks of 5.1 at 8.3 eV and 5.2 at 9.8 eV.", "Spin–orbit coupling, which is left out, narrows the least direct gap by 0.16 eV, and may move the onsets by as much.", "The remaining notes are on the crystal's structure and ground state.", "The crystal's relaxation moved far from the starting structure."]}, "run_times": {"this_property": ["HSE06 single point with band energies (22 atoms, 15 k-points, bands at 5 k-points): 47 s on 16 vCPUs (Intel Xeon).", "r²SCAN+rVV10 single point with independent-particle optics (22 atoms, 32 k-points, 168 bands, k·p interpolation between the k-points): 69 s on 16 vCPUs (Intel Xeon).", "r²SCAN+rVV10 single point with independent-particle optics (22 atoms, 32 k-points, 1 k-point for the optics, 58 empty bands): 38 s on 16 vCPUs (Intel Xeon).", "Together these used 41 vCPU-minutes."]}}